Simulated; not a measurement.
{"formula": "CsRbCu2ZrSe4", "space_group": "P2", "property": "Bader charges", "method": {"name": "r²SCAN+rVV10, with Bader's analysis of the density", "program": "our DFT code", "known_error": "In our tests on over 100 crystals, our DFT code's and VASP's mean charges of an element differed by 0.01 e in the median, and by about 0.3 e at most, in perchlorates, where our DFT code's match a calculation with all the electrons."}, "notes": ["A Bader charge is not an oxidation state: in a salt it's usually smaller, and in an alloy it also counts how the atoms share the space.", "Our own script averages the atoms' charges, and gives any maximum of the density on a bond between two like atoms of a non-metal or metalloid to those atoms.", "The remaining notes are on the crystal's structure and ground state.", "r²SCAN+rVV10 puts Cu's and Ag's filled d levels too high, so such a compound's gap is typically 0.6 to 1.1 eV too narrow, and can close."], "values": {"mean_charges_e": {"Cs": 0.77, "Rb": 0.81, "Cu": 0.31, "Zr": 1.81, "Se": -1.0}, "mean_basin_volumes_Å3": {"Cs": 35.0, "Rb": 28.1, "Cu": 15.8, "Zr": 14.7, "Se": 34.0}}, "structure": {"cell": {"a": 5.895, "b": 5.897, "c": 7.626, "beta": 112.33}, "sites": [["Cs", "1a", 0, 0, 0], ["Rb", "1c", 0.5, 0.4851, 0], ["Cu", "1b", 0, 0.7427, 0.5], ["Cu", "1d", 0.5, 0.2419, 0.5], ["Zr", "1d", 0.5, 0.7412, 0.5], ["Se", "2e", 0.1492, 0.4881, 0.3048], ["Se", "2e", 0.3427, 0.995, 0.6958]], "relaxed_in": "r²SCAN+rVV10", "starting_structure": "a calculated one from the Open Quantum Materials Database"}, "ground_state": {"method": "r²SCAN+rVV10", "program": "our DFT code", "energy_above_hull_meV_per_atom": 21, "magnetic_order": "none"}, "run_times": {"this_property": ["Our DFT code, r²SCAN+rVV10 single point with Bader charges (9 atoms, 160 k-points): 38 s on 4 vCPUs (AMD EPYC)."]}}